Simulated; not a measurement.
{"formula": "LuAgPb", "space_group": "P-62m", "property": "electric field gradients and quadrupole couplings", "method": {"name": "r²SCAN", "program": "dft", "known_error": "In our tests on 74 crystals, 83 quadrupole couplings of various elements lay typically 10% from the measured ones, and within 25% four times in five, though small ones can be far off."}, "notes": ["The gradients are for atoms at rest. Vzz is the tensor's principal value of largest size. A coupling is the size of eQVzz/h, for the isotope's tabulated quadrupole moment Q (Stone, IAEA, INDC(NDS)-0833, 2021). A site's number counts its element's sites in the structure's order.", "Spin–orbit coupling is left out, which can move the gradients at and beside Lu and Pb. In our tests it moved some heavy elements' by next to nothing, and Bi's in Bi₂Se₃ by over half.", "We haven't compared a gradient at Pb1 and Pb2 with measurement, so the known error doesn't cover it.", "The remaining notes are on the crystal's structure and ground state.", "A real form can lie above another if it is made at high pressure or temperature. DFT can also misrank two forms, as r²SCAN puts rutile above anatase, and hcp Co above bcc."], "caution": "Some of these results are doubtful; see the notes after them.", "values": {"sites": {"Lu": {"Vzz_1e21_V_per_m2": -7.12, "asymmetry": 0.99, "isotope": "175Lu", "quadrupole_coupling_size_MHz": 601, "highest_NQR_line_MHz": 115}, "Ag": {"Vzz_1e21_V_per_m2": -0.69, "asymmetry": 0.49}, "Pb1": {"Vzz_1e21_V_per_m2": 4.58, "asymmetry": 0.0}, "Pb2": {"Vzz_1e21_V_per_m2": -18.1, "asymmetry": 0.0}}}, "structure": {"cell": {"a": 7.399, "c": 4.48}, "sites": [["Lu", "3f", 0.43, 0, 0], ["Ag", "3g", 0.7536, 0, 0.5], ["Pb", "1a", 0, 0, 0], ["Pb", "2d", "1/3", "2/3", 0.5]], "relaxed_in": "r²SCAN", "starting_structure": "a calculated one from the Materials Project"}, "ground_state": {"method": "r²SCAN", "program": "dft", "energy_above_hull_meV_per_atom": 20, "magnetic_order": "none"}, "notes_on_the_results": {"notes": ["At Ag, Pb1 and Pb2, a coarser mesh of k-points may change the gradient by up to a quarter, or by 0.04 × 10²¹ V/m² where it is small.", "Where the asymmetry is near 1, Vzz's sign and axis say little.", "The remaining notes are on the crystal's structure and ground state.", "The crystal lies 20 meV per atom above another structure of this formula, one built by analogy with a form of HoAgPb, in space group P6_3mc."]}, "run_times": {"this_property": ["r²SCAN single point with electric field gradients (9 atoms, 2,178 k-points): 40 s on 16 vCPUs (AMD EPYC).", "r²SCAN single point with electric field gradients (9 atoms, 1,134 k-points): 61 s on 4 vCPUs (AMD EPYC).", "Together these used 15 vCPU-minutes."]}}